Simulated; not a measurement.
{"formula": "CuZnW2O8", "space_group": "P1", "property": "phonon spectrum", "method": {"name": "harmonic phonons by finite displacements in r²SCAN", "program": "The DFT code for the forces and phonopy 4.13 for the dynamical matrices, with our own scripts for the force constants, their interpolation and the sums", "known_error": "In our tests of r²SCAN on magnetic insulators, mostly with a U, the highest optical frequency at Γ, without any longitudinal shift, was typically 1% from the measured one and at worst 35% (17 crystals), and the entropy, which lacks the spins' part, up to 22% too low (4). Those tests had phonopy's usual interpolation, and not this one, which hasn't been tested against measurement. It's least sure for the softest sound waves, which it can make too stiff or too soft, and so for the displacements, above all in layers, chains or molecules."}, "notes": ["The force constants are from frozen waves at 8 distinct wavevectors, on a superlattice that is at least 9 Å across.", "The LO–TO splitting is from Born charges and ε∞ found by perturbation theory with PBEsol+U, on the crystal as relaxed in PBEsol+U, with a U of 7 eV on Cu and 6.2 eV on W, so the longitudinal modes and the highest frequency are less sure than the rest.", "The optical frequencies at Γ are without the shift of the longitudinal modes.", "On a superlattice under 10 Å across the displacements may be off by 5% or more, since it has few of the long waves on which they rest.", "The sums over the modes are given whether or not the crystal survives to each temperature, and leave out anharmonicity, thermal expansion and the spins' part.", "An instability between the calculated wavevectors could be missed, as could a weak one to a uniform strain.", "The Debye temperature is that of a Debye spectrum with the same mean frequency, and can lie far from the usual one, which rests on the sound waves.", "Wavevectors q are in the reciprocal axes of the conventional cell.", "The values leave out spin–orbit coupling.", "The remaining notes are on the crystal's structure and ground state.", "r²SCAN can choose the wrong magnetic order, or give one to a crystal that really has none."], "caution": "The crystal's structure or ground state is in some doubt; see the notes after the results.", "structure": {"cell": {"a": 4.688, "b": 4.884, "c": 5.808, "alpha": 88.83, "beta": 85.09, "gamma": 88.15}, "sites": [["Cu", "1a", 0, 0, 0], ["Zn", "1a", 0.9919, 0.485, 0.6511], ["W", "1a", 0.4917, 0.5083, 0.1599], ["W", "1a", 0.5128, 0.0003, 0.5175], ["O", "1a", 0.2388, 0.149, 0.7252], ["O", "1a", 0.2492, 0.6704, 0.9769], ["O", "1a", 0.289, 0.6886, 0.4508], ["O", "1a", 0.2891, 0.2024, 0.2498], ["O", "1a", 0.7225, 0.3128, 0.4427], ["O", "1a", 0.7217, 0.8235, 0.2225], ["O", "1a", 0.7504, 0.8315, 0.6982], ["O", "1a", 0.7666, 0.3416, 0.9657]], "relaxed_in": "r²SCAN", "starting_structure": "a calculated one from the Materials Project"}, "values": {"has_imaginary_modes": false, "highest_frequency_cm-1": 926, "optical_frequencies_at_gamma_cm-1": [81, 119, 127, 140, 165, 181, 189, 196, 223, 248, 267, 283, 285, 302, 318, 321, 347, 359, 378, 401, 422, 454, 493, 514, 533, 548, 659, 668, 723, 744, 772, 872, 897], "highest_longitudinal_frequency_at_gamma_cm-1": 926, "frequencies_at_zone_boundary_cm-1": {"q = (0, 0, 1/2)": [50, 53, 79, 107, 112, 131, 148, 163, 174, 193, 208, 228, 247, 258, 281, 283, 307, 312, 339, 358, 379, 385, 409, 423, 446, 484, 529, 542, 565, 666, 722, 738, 759, 776, 880, 908], "q = (1/2, 0, 0)": [59, 74, 84, 124, 131, 140, 144, 176, 182, 202, 205, 221, 240, 249, 255, 279, 284, 290, 321, 352, 359, 402, 404, 431, 452, 481, 499, 548, 591, 653, 701, 709, 735, 851, 873, 906], "q = (1/2, 0, 1/2)": [73, 87, 93, 115, 123, 135, 143, 155, 181, 201, 215, 223, 245, 255, 266, 272, 282, 312, 333, 347, 357, 406, 414, 430, 442, 489, 492, 554, 584, 671, 688, 712, 745, 840, 871, 906], "q = (1/2, 1/2, 1/2)": [74, 93, 97, 110, 118, 129, 135, 155, 191, 198, 222, 233, 242, 251, 279, 299, 314, 320, 328, 338, 362, 372, 398, 437, 450, 498, 511, 534, 602, 642, 693, 742, 777, 791, 874, 897], "q = (0, 1/2, 0)": [77, 89, 96, 116, 122, 124, 160, 163, 178, 196, 206, 234, 248, 252, 260, 269, 290, 305, 341, 344, 369, 374, 416, 424, 461, 493, 511, 542, 627, 654, 686, 720, 801, 814, 875, 893], "q = (1/2, 1/2, 0)": [85, 91, 94, 102, 125, 128, 148, 172, 182, 200, 210, 222, 240, 249, 288, 298, 305, 316, 320, 334, 351, 397, 416, 425, 435, 472, 523, 546, 594, 648, 683, 750, 779, 794, 881, 895], "q = (0, 1/2, 1/2)": [87, 94, 95, 109, 125, 135, 164, 174, 188, 193, 204, 217, 243, 254, 268, 272, 280, 323, 351, 361, 371, 379, 411, 437, 440, 479, 511, 538, 603, 667, 687, 716, 779, 803, 882, 899]}, "dispersion_cm-1": {"(ζ, 0, 0)": {"ζ = 0": [0, 0, 0, 82, 119, 129, 147, 165, 183, 192, 204, 230, 248, 274, 285, 292, 310, 319, 333, 347, 359, 378, 401, 422, 460, 494, 521, 540, 555, 666, 682, 723, 772, 825, 890, 904], "ζ = 1/4*": [36, 51, 82, 97, 122, 133, 146, 173, 182, 191, 207, 219, 245, 266, 280, 289, 297, 302, 313, 353, 361, 396, 402, 423, 457, 492, 506, 544, 566, 671, 690, 711, 751, 840, 882, 906], "ζ = 1/2": [59, 74, 84, 124, 131, 140, 144, 176, 182, 202, 205, 221, 240, 249, 255, 279, 284, 290, 321, 352, 359, 402, 404, 431, 452, 481, 499, 548, 591, 653, 701, 709, 735, 851, 873, 906]}, "(0, ζ, 0)": {"ζ = 0": [0, 0, 0, 82, 120, 127, 143, 165, 181, 189, 196, 225, 264, 282, 285, 297, 304, 319, 340, 358, 365, 380, 401, 422, 464, 493, 517, 541, 624, 668, 678, 723, 772, 828, 875, 898], "ζ = 1/4*": [47, 54, 92, 103, 120, 129, 138, 161, 176, 189, 209, 231, 259, 271, 273, 280, 294, 319, 329, 357, 369, 381, 399, 428, 461, 501, 506, 542, 625, 663, 679, 721, 784, 823, 875, 896], "ζ = 1/2": [77, 89, 96, 116, 122, 124, 160, 163, 178, 196, 206, 234, 248, 252, 260, 269, 290, 305, 341, 344, 369, 374, 416, 424, 461, 493, 511, 542, 627, 654, 686, 720, 801, 814, 875, 893]}, "(0, 0, ζ)": {"ζ = 0": [0, 0, 0, 82, 119, 136, 143, 165, 181, 189, 201, 224, 249, 267, 283, 285, 304, 319, 324, 357, 375, 391, 401, 430, 454, 493, 531, 543, 562, 666, 722, 732, 764, 776, 887, 905], "ζ = 1/4*": [31, 37, 67, 85, 115, 133, 148, 164, 179, 193, 204, 225, 249, 264, 277, 292, 299, 318, 327, 365, 368, 394, 403, 427, 450, 489, 530, 542, 563, 666, 722, 734, 762, 776, 883, 907], "ζ = 1/2": [50, 53, 79, 107, 112, 131, 148, 163, 174, 193, 208, 228, 247, 258, 281, 283, 307, 312, 339, 358, 379, 385, 409, 423, 446, 484, 529, 542, 565, 666, 722, 738, 759, 776, 880, 908]}}, "density_of_states": {"bin_width_cm-1": 50, "percent_of_modes": [1, 8, 10, 9, 8, 11, 8, 7, 7, 4, 5, 2, 1, 5, 3, 3, 2, 4, 1]}, "mean_frequency_cm-1": 380, "mean_frequency_by_element_cm-1": {"Cu": 193, "Zn": 168, "W": 194, "O": 476}, "debye_temperature_of_the_mean_frequency_K": 729, "widest_gap_cm-1": 10, "branch_groups": [{"branches": 34, "range_cm-1": [0, 858], "kinetic_energy_percent": {"O": 65, "W": 17}}, {"branches": 2, "range_cm-1": [868, 926], "kinetic_energy_percent": {"O": 96}}], "zero_point_energy_meV_per_atom": 70.7, "vibrational_free_energy_meV_per_atom": {"50 K": 70, "100 K": 69, "200 K": 60, "298 K": 43, "600 K": -42, "1000 K": -210}, "vibrational_entropy_J_per_K_mol_atoms": {"50 K": 1.3, "100 K": 4.9, "200 K": 12.7, "298 K": 19.3, "600 K": 34.0, "1000 K": 46.0}, "isochoric_heat_capacity_J_per_K_mol_atoms": {"50 K": 2.9, "100 K": 7.8, "200 K": 14.7, "298 K": 18.5, "600 K": 22.8, "1000 K": 24.1}, "isochoric_specific_heat_at_298_K_J_per_g_K": 0.356, "mean_on_site_force_constant_N_per_m": {"Cu": 170, "Zn": 132, "W": 732, "O": 259}, "rms_displacement_along_one_axis_at_298_K_Å": {"Cu": 0.079, "Zn": 0.085, "W": 0.061, "O": 0.08}, "rms_displacement_along_one_axis_at_0_K_Å": {"Cu": 0.041, "Zn": 0.043, "W": 0.027, "O": 0.054}, "rms_displacement_by_axis_at_298_K_Å": {"Cu": {"a": 0.079, "b": 0.072, "c": 0.087}, "Zn": {"a": 0.08, "b": 0.076, "c": 0.1}, "W": {"a": 0.066, "b": 0.055, "c": 0.063}, "O": {"a": 0.08, "b": 0.076, "c": 0.084}}}, "ground_state": {"method": "r²SCAN", "program": "dft", "energy_above_hull_meV_per_atom": 8, "magnetic_order": "antiferromagnetic"}, "notes_on_the_results": {"notes": ["For the interpolation, each force constant, apart from the dipoles' part, which is summed by Ewald's method, is shared among its pair's periodic images, with weights that fall as the seventh power of their distance, and the shares are then adjusted to meet Born and Huang's conditions of rotational invariance and zero stress. That leaves the modes at the superlattice's own wavevectors as they were calculated.", "The zone's boundary is listed only where a wave doubles the cell. The softest mode there has 62% of its kinetic energy on W, 22% on Zn and 14% on O. Zn moves furthest.", "The forces are those of its calculated antiferromagnetic order at 0 K.", "The dispersion's lines are in the reciprocal axes of the conventional cell, and run from Γ up to the wave that doubles the primitive cell. A point with * is interpolated, which is least sure for the lowest branches, and can make a real mode imaginary, or an imaginary one real. At ζ = 0 the longitudinal modes have their shift for that direction. On a superlattice under 10 Å across, a low mode with * can be off by half or more, as one was in our test of HfVGe.", "The remaining notes are on the crystal's structure and ground state.", "Without a U, the gap in r²SCAN of a compound with moments on an open d shell can be several times too narrow."]}, "run_times": {"this_property": ["r²SCAN single point, 325 runs (spin-polarised): from 27 s (24 atoms, 96 k-points) to 1.9 min (48 atoms, 48 k-points) on 16 vCPUs (AMD EPYC), summing to 5.4 h.", "PBEsol+U single point, 4 runs (24 atoms, spin-polarised): from 13 s (24 k-points, light settings) to 5.1 min (150 k-points) on 4 vCPUs, summing to 6.0 min.", "PBEsol+U single point (24 atoms, 24 k-points, spin-polarised, light settings): 5 s on 16 vCPUs (AMD EPYC).", "PBEsol+U search for the lowest filling of the orbitals, 2 runs (24 atoms, 12 k-points, spin-polarised, light settings): 24 to 54 s each on 4 vCPUs (Intel Xeon).", "PBEsol+U relaxation (24 atoms, 36 k-points, spin-polarised, 6 steps): 16 s on 16 vCPUs (AMD EPYC).", "PBEsol+U single point with band energies, 2 runs (24 atoms, 150 k-points, spin-polarised): 4 s (bands at 15 k-points) and 5 s (bands at 156 k-points) on one H100 GPU.", "PBEsol+U single point with band energies (24 atoms, 150 k-points, bands at 67 k-points, spin-polarised): 34 s on 16 vCPUs (AMD EPYC).", "PBEsol+U DFPT permittivity and Born charges with their ground state (24 atoms, 54 k-points, further k-points of its own for the field's response, spin-polarised): 88 s on 16 vCPUs (AMD EPYC).", "phonopy, phonon spectrum and thermal properties from given force constants (12 atoms): 6 s on 4 vCPUs (AMD EPYC).", "phonopy, phonon spectrum and thermal properties from given force constants (12 atoms): 48 s on 1 vCPU (Intel Xeon).", "phonopy, phonon density of states from given force constants (12 atoms): 20 s on 1 vCPU (Intel Xeon).", "phonopy, phonon dispersion from given force constants (12 atoms): 1 s on 1 vCPU (Intel Xeon).", "Together these used 87 vCPU-hours and 10 s of an H100."]}}